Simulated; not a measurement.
{"formula": "Ba3CaU2S9", "space_group": "P-3m1", "property": "Bader charges", "method": {"name": "r²SCAN+rVV10, with Bader's analysis of the density", "program": "our DFT code", "known_error": "In our tests on over 100 crystals, our DFT code's and VASP's mean charges of an element differed by 0.01 e in the median, and by about 0.3 e at most, in perchlorates, where our DFT code's match a calculation with all the electrons."}, "notes": ["Sites are numbered by element in the order of the structure's list, and are given only where an element's atoms differ by 0.05 e or more.", "A Bader charge is not an oxidation state: in a salt it's usually smaller, and in an alloy it also counts how the atoms share the space.", "Our own script averages the atoms' charges, and gives any maximum of the density on a bond between two like atoms of a non-metal or metalloid to those atoms.", "The values leave out spin–orbit coupling.", "The remaining notes are on the crystal's structure and ground state.", "A partly filled 5f shell has several states in r²SCAN, and a calculation can end in one that is up to 0.1 eV per atom above the lowest, with another gap and another ranking of the magnetic orders.", "The ground state's moments on uranium are the spins alone, without the orbital moments that spin–orbit coupling brings. The real moments on uranium, and their order, may be quite different, or they may vanish.", "r²SCAN puts the filled 5f levels of uranium too high and the empty ones too low, so the real gap may be much wider than r²SCAN's.", "With spin–orbit coupling a gap in r²SCAN+rVV10 is usually too narrow, so it needn't be nearer the real one than the gap without.", "r²SCAN+rVV10 can choose the wrong magnetic order, or give one to a crystal that really has none."], "structure": {"cell": {"a": 7.33, "c": 9.02}, "sites": [["Ba", "1a", 0, 0, 0], ["Ba", "2d", "1/3", "2/3", 0.3526], ["Ca", "1b", 0, 0, 0.5], ["U", "2d", "1/3", "2/3", 0.8305], ["S", "3e", 0.5, 0, 0], ["S", "6i", 0.1696, 0.8304, 0.6725]], "relaxed_in": "r²SCAN+rVV10", "starting_structure": "a calculated one from the Alexandria database"}, "values": {"mean_charges_e": {"Ba": 1.6, "Ca": 1.47, "U": 2.15, "S": -1.18}, "charges_of_unlike_sites_e": {"S1": -1.13, "S2": -1.2}, "mean_basin_volumes_Å3": {"Ba": 30.1, "Ca": 11.8, "U": 17.5, "S": 31.4}}, "ground_state": {"method": "r²SCAN+rVV10", "program": "our DFT code", "energy_above_hull_meV_per_atom": 40, "magnetic_order": "antiferromagnetic"}, "run_times": {"this_property": ["Our DFT code, r²SCAN+rVV10 single point with Bader charges (15 atoms, 100 k-points, spin-polarised): 31 s on 16 vCPUs (Intel Xeon)."]}}